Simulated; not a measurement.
{"formula": "BaGa4Se7", "space_group": "Pc", "property": "relaxed structure and formation energy", "method": {"name": "r²SCAN+rVV10", "program": "dft", "known_error": "On compounds with a large volume per atom in our tests, it missed measured formation enthalpies by 0.06 eV per atom and volumes by 1.7% on average. Its competing phases and elements may have used one too. Put on one zero, their energies agreed within 0.13 meV per atom in nine of ten, but about one magnetic run in fifty ended in another state."}, "notes": ["A learned potential took the relaxation's first steps, and DFT finished it. No distortion of lower symmetry was looked for, except any that an order of spins or orbitals brings, so the crystal may be unstable against one.", "The hull is built from a list of measured and predicted phases of these elements, in the same method. Most of those were relaxed by a learned potential and then loosely by DFT, which in a few left the potential's cell as it was.", "A label such as Ga1 counts that element's sites, in the structure's order.", "The formation energy is relative to bcc Ba, α-Ga and trigonal Se.", "The gap in r²SCAN+rVV10 is typically 20 to 30% too narrow, by our tests."], "values": {"formation_energy_eV_per_atom": -1.03, "energy_above_hull_meV_per_atom": 2, "cohesive_energy_eV_per_atom": 3.8, "band_gap_eV": 2.12, "gap_is_direct": true, "least_direct_gap_eV": 2.12, "density_g_per_cm3": 5.12, "volume_Å3_per_atom": 26.19, "magnetic_order": "none", "dimensions_of_bonding": 3, "is_polar": true, "nearest_neighbours_Å": {"Ga–Se": 2.36, "Ba–Se": 3.41}, "neighbours": {"Ba": "12 Se at 3.41 to 4.24 Å [BaSe₁₂ anticuboctahedron; 1 more Se at 5.06 Å]", "Ga1, Ga2, Ga3 and Ga4": "4 Se at 2.36 to 2.49 Å [GaSe₄ tetrahedron, angles 99 to 126°]", "Se1, Se3, Se4 and Se7": "2 Ga at 2.36 to 2.39 Å (99 to 102° apart) and 2 Ba (1 at 3.41 to 3.54 and 1 at 3.94 to 4.24 Å)", "Se2 and Se5": "3 Ga at 2.43 to 2.49 Å and 1 Ba at 3.86 to 3.87 Å", "Se6": "2 Ga at 2.38 and 2.41 Å (101° apart) and 2 Ba at 3.62 and 3.65 Å"}, "shortest_distances_of_other_pairs_Å": {"Ga–Ga": 3.61}, "lowest_mixture_of_other_formulas": [{"formula": "BaGa2Se4", "space_group": "Cccm", "share_of_atoms": 0.583, "formation_energy_eV_per_atom": -1.274, "structure_is_from": "the Materials Project"}, {"formula": "Ga2Se3", "space_group": "Cc", "share_of_atoms": 0.417, "formation_energy_eV_per_atom": -0.694, "structure_is_from": "the Materials Project"}], "energy_above_that_mixture_meV_per_atom": 2}, "measured": ["Measured at 93 K: a = 7.625 Å, b = 6.511 Å, c = 14.702 Å and β = 121.24° (Yao et al., Inorganic Chemistry, 2010; COD 4316718). The relaxed volume is 0.7% larger. In the measured cell, the relaxed fractional coordinates put every atom within 0.03 Å of its measured place.", "The measured band gap is 2.91 eV, at 80 K, on a single crystal, taken here to be of the form with space group Pc (quoted by Kostyukova et al., Photonics, 2024).", "The measured thermal conductivity of the lattice is 0.74 W/(m K), along a, the highest of three crystallographic directions, at 298 K (quoted by Kostyukova et al., Photonics, 2024). In this crystal's measurements, a, b and c should be those of about 7.62, 6.51 and 14.70 Å. They haven't been renamed to suit the calculated cell, which may name its axes otherwise, as may the papers.", "The measured thermal conductivity of the lattice is 0.64 W/(m K), along b, at 298 K, on a single crystal (quoted by Kostyukova et al., Photonics, 2024). In this crystal's measurements, a, b and c should be those of about 7.62, 6.51 and 14.70 Å. They haven't been renamed to suit the calculated cell, which may name its axes otherwise, as may the papers.", "The measured thermal conductivity of the lattice is 0.56 W/(m K), along c, the lowest of three crystallographic directions, at 298 K (quoted by Kostyukova et al., Photonics, 2024). In this crystal's measurements, a, b and c should be those of about 7.62, 6.51 and 14.70 Å. They haven't been renamed to suit the calculated cell, which may name its axes otherwise, as may the papers.", "A measured gap includes the effects of vibrations and of spin–orbit coupling, which usually narrow it, and an optical one is lower again by the exciton's binding. Where the gap is indirect, a value that isn't said to be direct or indirect may be the lowest direct gap.", "Measured: band gap 2.64 eV.", "Measured: band gap 2.73 eV.", "Measured: volume 26.01 Å³/atom (93 K, diffraction)."], "structure": {"cell": {"a": 7.648, "b": 6.523, "c": 14.711, "beta": 121.09}, "sites": [["Ba", "2a", 0, 0.1457, 0], ["Ga", "2a", 0.0737, 0.3431, 0.3194], ["Ga", "2a", 0.3287, 0.1359, 0.8219], ["Ga", "2a", 0.558, 0.3351, 0.3059], ["Ga", "2a", 0.5669, 0.4896, 0.0471], ["Se", "2a", 0.2387, 0.3928, 0.5048], ["Se", "2a", 0.2366, 0.481, 0.7373], ["Se", "2a", 0.4673, 0.0097, 0.2231], ["Se", "2a", 0.5622, 0.1339, 0.0082], ["Se", "2a", 0.7492, 0.4696, 0.7429], ["Se", "2a", 0.7826, 0.3514, 0.4929], ["Se", "2a", 0.9968, 0.0041, 0.7672]], "relaxed_in": "r²SCAN+rVV10", "before_relaxation": {"source": "a measured one from the Crystallography Open Database", "space_group": "Pc", "cell": {"a": 7.625, "b": 6.511, "c": 14.702, "beta": 121.24}, "sites": [["Ba", "2a", 0, 0.1465, 0], ["Ga", "2a", 0.0712, 0.3417, 0.3184], ["Ga", "2a", 0.3265, 0.1368, 0.8212], ["Ga", "2a", 0.5567, 0.3341, 0.3055], ["Ga", "2a", 0.5639, 0.4928, 0.0464], ["Se", "2a", 0.2354, 0.3901, 0.5042], ["Se", "2a", 0.2345, 0.4822, 0.7367], ["Se", "2a", 0.4666, 0.008, 0.2231], ["Se", "2a", 0.558, 0.1367, 0.0075], ["Se", "2a", 0.747, 0.4693, 0.7423], ["Se", "2a", 0.7815, 0.3494, 0.4932], ["Se", "2a", 0.9936, 0.0052, 0.7657]]}}, "notes_on_the_results": {"notes": ["Through its 12 Se, Ba shares edges with 2 Ba and 11 Ga, and corners with 6 Ba and 4 Ga. Through their 4 Se, Ga1 and Ga3 each share edges with 3 Ba, and corners with 6 Ga (Ga–Se–Ga 99 to 108°). Through its 4 Se, Ga2 shares edges with 3 Ba, and corners with 1 Ba and 5 Ga (Ga–Se–Ga 99 to 106°). Through its 4 Se, Ga4 shares edges with 2 Ba, and corners with 3 Ba and 5 Ga (Ga–Se–Ga 100 to 108°).", "Another structure of this formula, one built by analogy with a form of BaGa₄S₇, in space group Pmn2_1, lies 1 meV per atom above the crystal, which counts as a tie, and has nearly the same volume.", "No moments survive from a start with parallel spins.", "The band gap is direct, at Γ."]}, "run_times": {"relaxation_and_ground_state": ["The learned potential PET-MAD, first guess at the structure, which DFT may not use (24 atoms): 13 s on 4 vCPUs (AMD EPYC).", "r²SCAN+rVV10 single point, 2 runs (24 atoms): 22 s (18 k-points, spin-polarised) and 31 s (64 k-points) on 16 vCPUs (AMD EPYC).", "r²SCAN+rVV10 relaxation (24 atoms, 18 k-points, 6 steps): 33 s on 16 vCPUs (AMD EPYC).", "r²SCAN+rVV10 single point with band energies, 2 runs (24 atoms, 18 k-points): 21 s (bands at 13 k-points) and 49 s (bands at 55 k-points) on 16 vCPUs (AMD EPYC).", "Together these used 42 vCPU-minutes."]}}